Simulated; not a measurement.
{"formula": "BiGa2BO6", "space_group": "C2/c", "property": "relaxed structure and formation energy", "method": {"name": "r²SCAN", "program": "dft", "known_error": "On oxides and halides in our tests, it missed measured formation enthalpies by 0.07 eV per atom and volumes by 1% on average. Its competing phases and elements may have used one too. Put on one zero, their energies agreed within 0.13 meV per atom in nine of ten, but about one magnetic run in fifty ended in another state."}, "notes": ["A learned potential took the relaxation's first steps, and DFT finished it. No distortion of lower symmetry was looked for, except any that an order of spins or orbitals brings, so the crystal may be unstable against one.", "The values with spin–orbit coupling rest on a further run, with no atom moved. All the others leave it out. In our tests on four compounds of Pb, formation energies lay 0.12 eV per atom below measured enthalpies on average without the coupling, and 0.03 below with it.", "The hull is built from a list of measured and predicted phases of these elements, in the same method. Most of those were relaxed by a learned potential and then loosely by DFT, which in a few left the potential's cell as it was.", "Without spin–orbit coupling, which lowers free atoms of Tl, Pb, Bi and Po, the cohesive energy is too high.", "A label such as O1 counts that element's sites, in the structure's order.", "Our list of phases has no other structure of this formula, so none was compared.", "With spin–orbit coupling a gap in r²SCAN is usually too narrow, so it needn't be nearer the real one than the gap without."], "structure": {"cell": {"a": 10.525, "b": 8.685, "c": 6.043, "beta": 118.98}, "sites": [["Bi", "4e", 0, 0.1874, 0.25], ["Ga", "8f", 0.2026, 0.4325, 0.1399], ["B", "4e", 0, 0.8187, 0.25], ["O", "8f", 0.0853, 0.2694, 0.9799], ["O", "8f", 0.0987, 0.0841, 0.6978], ["O", "8f", 0.1662, 0.4106, 0.4136]], "relaxed_in": "r²SCAN", "before_relaxation": {"source": "a calculated one from the Alexandria database", "space_group": "C2/c", "cell": {"a": 10.659, "b": 8.764, "c": 6.1, "beta": 119.03}, "sites": [["Bi", "4e", 0, 0.1853, 0.25], ["Ga", "8f", 0.2026, 0.4317, 0.1381], ["B", "4e", 0, 0.8186, 0.25], ["O", "8f", 0.0845, 0.2685, 0.9802], ["O", "8f", 0.0981, 0.0835, 0.6978], ["O", "8f", 0.1672, 0.4105, 0.4131]]}}, "values": {"formation_energy_eV_per_atom": -1.955, "energy_above_hull_meV_per_atom": 83, "cohesive_energy_eV_per_atom": 5.07, "band_gap_eV": 3.59, "gap_is_direct": false, "least_direct_gap_eV": 3.6, "density_g_per_cm3": 6.26, "volume_Å3_per_atom": 12.08, "magnetic_order": "none", "formation_energy_with_spin_orbit_eV_per_atom": -1.901, "band_gap_with_spin_orbit_eV": 3.17, "least_direct_gap_with_spin_orbit_eV": 3.17, "dimensions_of_bonding": 3, "is_polar": false, "nearest_neighbours_Å": {"B–O": 1.45, "Ga–O": 1.82, "Bi–O": 2.32}, "neighbours": {"Bi": "8 O at 2.32 to 2.66 Å", "Ga": "4 O at 1.82 to 1.88 Å [GaO₄, with angles of 91 to 132°]", "B": "4 O (2 at 1.45 and 2 at 1.49 Å)", "O1": "1 B at 1.45 Å, 1 Ga at 1.82 Å (B–O–Ga 150°) and 1 Bi at 2.32 Å", "O2": "1 B at 1.49 Å, 1 Ga at 1.84 Å (B–O–Ga 132°) and 2 Bi at 2.55 and 2.66 Å", "O3": "2 Ga at 1.83 and 1.88 Å (122° apart) and 1 Bi at 2.47 Å"}, "shortest_distances_of_other_pairs_Å": {"Ga–Ga": 3.24, "Bi–Ga": 3.3}, "lowest_mixture_of_other_formulas": [{"formula": "Bi3B5O12", "space_group": "Pnma", "share_of_atoms": 0.4, "formation_energy_eV_per_atom": -2.15, "structure_is_from": "the Materials Project"}, {"formula": "Ga2O3", "space_group": "C2/m", "share_of_atoms": 0.3, "formation_energy_eV_per_atom": -2.087, "structure_is_from": "the Materials Project"}, {"formula": "Bi2Ga4O9", "space_group": "Pbam", "share_of_atoms": 0.3, "formation_energy_eV_per_atom": -1.841, "structure_is_from": "the Materials Project"}], "energy_above_that_mixture_meV_per_atom": 83}, "notes_on_the_results": {"notes": ["Through its 8 O, Bi shares edges with 2 Bi, 2 Ga and 3 B, and corners with 6 Ga. Through its 4 O, Ga shares an edge with 1 Bi, and corners with 3 Bi, 2 Ga (Ga–O–Ga 122°) and 2 B. Through its 4 O, B shares edges with 3 Bi, and corners with 4 Ga.", "The formation energy is relative to rhombohedral Bi, α-Ga, α-rhombohedral B and O₂ molecules.", "No moments survive from a start with parallel spins.", "The band gap is indirect, from the zone-boundary point k = (1, 0, 0) to a point near k = (0.67, 0, 0.02). At their nearest, the two edges' k-points lie 0.22 Å⁻¹ apart. The least direct gap lies at a point near k = (0.68, 0, 0.09). Here k is in the reciprocal axes of the conventional cell.", "Without spin–orbit coupling, a wide gap in r²SCAN of an oxide of Bi is typically within about 10% of the measured edge of absorption."]}, "run_times": {"relaxation_and_ground_state": ["The learned potential PET-MAD, first guess at the structure, which DFT may not use (20 atoms): 12 s on 4 vCPUs (AMD EPYC).", "r²SCAN single point, 2 runs (20 atoms): 10 s (32 k-points) and 18 s (45 k-points, spin-polarised) on 4 vCPUs (AMD EPYC).", "r²SCAN single point (20 atoms, 150 k-points): 10 s on 16 vCPUs (AMD EPYC).", "r²SCAN relaxation (20 atoms, 45 k-points, 6 steps): 10 s on 16 vCPUs (AMD EPYC).", "r²SCAN single point with band energies, 3 runs (20 atoms, 45 k-points): from 7 s (bands at 34 k-points) to 10 s (bands at 89 k-points) on 16 vCPUs (AMD EPYC), summing to 26 s.", "r²SCAN+SOC single point with band energies, 2 runs (20 atoms, 32 k-points): 17 s (bands at 13 k-points) and 20 s (with a search for the band edges over many further k-points) on 16 vCPUs (AMD EPYC).", "Together these used 25 vCPU-minutes."]}}